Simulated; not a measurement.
{"formula": "Mg9Ag11Al4", "space_group": "Cmmm", "property": "electric field gradients and quadrupole couplings", "method": {"name": "r²SCAN", "program": "dft", "known_error": "In our tests on 74 crystals, 83 quadrupole couplings of various elements lay typically 10% from the measured ones, and within 25% four times in five, though small ones can be far off."}, "notes": ["The gradients are for atoms at rest. Vzz is the tensor's principal value of largest size. A coupling is the size of eQVzz/h, for the isotope's tabulated quadrupole moment Q (Stone, IAEA, INDC(NDS)-0833, 2021). A site's number counts its element's sites in the structure's order."], "caution": "Some of these results are doubtful; see the notes after them.", "values": {"sites": {"Mg1": {"Vzz_1e21_V_per_m2": -1.1, "asymmetry": 0.26, "isotope": "25Mg", "quadrupole_coupling_size_MHz": 5.28, "highest_NQR_line_MHz": 1.56}, "Mg2": {"Vzz_1e21_V_per_m2": 0.45, "asymmetry": 0.19, "isotope": "25Mg", "quadrupole_coupling_size_MHz": 2.15, "highest_NQR_line_MHz": 0.64}, "Mg3": {"Vzz_1e21_V_per_m2": 0.61, "asymmetry": 0.1, "isotope": "25Mg", "quadrupole_coupling_size_MHz": 2.92, "highest_NQR_line_MHz": 0.875}, "Ag1": {"Vzz_1e21_V_per_m2": -3.93, "asymmetry": 0.67}, "Ag2": {"Vzz_1e21_V_per_m2": 3.82, "asymmetry": 0.75}, "Ag3": {"Vzz_1e21_V_per_m2": 3.22, "asymmetry": 0.15}, "Ag4": {"Vzz_1e21_V_per_m2": 2.03, "asymmetry": 0.91}, "Ag5": {"Vzz_1e21_V_per_m2": -1.71, "asymmetry": 0.73}, "Al": {"Vzz_1e21_V_per_m2": 1.0, "asymmetry": 0.37, "Vzz_axis": "along c", "isotope": "27Al", "quadrupole_coupling_size_MHz": 3.56, "highest_NQR_line_MHz": 1.04}}}, "structure": {"cell": {"a": 13.613, "b": 20.669, "c": 3.045}, "sites": [["Mg", "2a", 0, 0, 0], ["Mg", "8p", 0.1117, 0.2356, 0], ["Mg", "8p", 0.1224, 0.4187, 0], ["Ag", "2c", 0.5, 0, 0.5], ["Ag", "4h", 0.2286, 0, 0.5], ["Ag", "4j", 0, 0.1253, 0.5], ["Ag", "4j", 0, 0.3295, 0.5], ["Ag", "8q", 0.2269, 0.322, 0.5], ["Al", "8p", 0.161, 0.0987, 0]], "relaxed_in": "r²SCAN", "starting_structure": "a calculated one from the Alexandria database"}, "ground_state": {"method": "r²SCAN", "program": "dft", "energy_above_hull_meV_per_atom": 52, "magnetic_order": "none"}, "notes_on_the_results": {"notes": ["By Löwdin's projections, Al's p orbital along the axis of Vzz holds 0.84 electrons, and the two across it 1.08 each on average. These counts move charge from anions to cations, so they compare only between sites with like neighbours, and to about 0.03 electron. In our tests such counts followed large changes of a gradient, but not always those of about 10%.", "At Mg1, Mg2, Mg3, Ag1, Ag2, Ag3, Ag4 and Ag5, a coarser mesh of k-points may change the gradient by up to a quarter, or by 0.04 × 10²¹ V/m² where it is small.", "Where the asymmetry is near 1, Vzz's sign and axis say little."]}, "run_times": {"this_property": ["r²SCAN single point with electric field gradients, 2 runs (24 atoms): 16 s (216 k-points) and 35 s (420 k-points) on 16 vCPUs (Intel Xeon).", "r²SCAN single point (24 atoms, 216 k-points): 30 s on 16 vCPUs (Intel Xeon).", "Together these used 22 vCPU-minutes."]}}